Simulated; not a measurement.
{"formula": "MgZr4Au5", "space_group": "P4/mmm", "property": "Bader charges", "method": {"name": "r²SCAN, with Bader's analysis of the density", "program": "our DFT code", "known_error": "In our tests on over 100 crystals, our DFT code's and VASP's mean charges of an element differed by 0.01 e in the median, and by about 0.3 e at most, in perchlorates, where our DFT code's match a calculation with all the electrons."}, "notes": ["Sites are numbered by element in the order of the structure's list, and are given only where an element's atoms differ by 0.05 e or more.", "A Bader charge is not an oxidation state: in a salt it's usually smaller, and in an alloy it also counts how the atoms share the space.", "Our own script averages the atoms' charges, and gives any maximum of the density on a bond between two like atoms of a non-metal or metalloid to those atoms.", "Electrons between the atoms, as in an electride, count as an atom's unless the density has a maximum there.", "The values leave out spin–orbit coupling."], "values": {"mean_charges_e": {"Mg": 1.6, "Zr": 1.49, "Au": -1.51}, "charges_of_unlike_sites_e": {"Au1": -1.47, "Au2": -1.56, "Au3": -1.48}, "mean_basin_volumes_Å3": {"Mg": 5.7, "Zr": 14.9, "Au": 25.6}}, "structure": {"cell": {"a": 3.16, "c": 19.319}, "sites": [["Mg", "1a", 0, 0, 0], ["Zr", "2g", 0, 0, 0.1912], ["Zr", "2g", 0, 0, 0.3969], ["Au", "1d", 0.5, 0.5, 0.5], ["Au", "2h", 0.5, 0.5, 0.0905], ["Au", "2h", 0.5, 0.5, 0.2939]], "relaxed_in": "r²SCAN", "starting_structure": "a calculated one from the Alexandria database"}, "ground_state": {"method": "r²SCAN", "program": "our DFT code", "energy_above_hull_meV_per_atom": 69, "magnetic_order": "ferrimagnetic"}, "notes_on_the_results": {"notes": ["The remaining notes are on the crystal's structure and ground state.", "Its opposed Zr moments are equal, as in an antiferromagnet, and it counts as ferrimagnetic only because no symmetry relates their sites. DFT often gives a metal weak moments that the real one lacks, so this one's may not be real."]}, "run_times": {"this_property": ["Our DFT code, r²SCAN single point with Bader charges (10 atoms, 484 k-points, spin-polarised): 32 s on 16 vCPUs (AMD EPYC)."]}}